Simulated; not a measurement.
{"formula": "RbNa7Co2O6", "space_group": "C2/m", "property": "surface energy and band edges", "of": {"face": "(1 1 0)", "termination": "half a plane of Rb, with Na at 0.58 Å beneath it as cut"}, "method": {"name": "r²SCAN+U (U = 2.3 eV on Co) on a slab, with HSE06 for the band edges that are marked so", "program": "dft", "known_error": "Magnets with a gap are untested, and on ten faces of other crystals ionisation energies were on average 0.8 eV too low in r²SCAN and 0.4 eV off in HSE06, and up to 1.7 and 1.1 too low. No slab in those tests had a U."}, "notes": ["The slab was started in the crystal's magnetic order, and no other was tried at the face.", "The band edges are the crystal's own, and leave out the face's states in the gap.", "The moments are sizes, for each element's outermost atoms, however deep those lie. Each is within a sphere whose radius is about 0.4 of its atom's shortest bond, so a change in that bond at the face changes the value by that alone.", "The cut leaves half of one plane on each side, and a face that ends in a whole plane can have very different values.", "The slab is bare and stoichiometric. A learned potential (PET-OMat) chose its cut and starting positions, from which r²SCAN+U relaxed it, with its middle held. A reconstruction may have been missed.", "The remaining notes are on the crystal's structure and ground state.", "In our tests on oxides, the gap in r²SCAN with a U missed measured ones by 0.5 eV on average, and was about as often too wide as too narrow.", "r²SCAN+U can choose the wrong magnetic order, or give one to a crystal that really has none."], "caution": "Some of these results are doubtful; see the notes after them.", "structure": {"cell": {"a": 10.708, "b": 4.357, "c": 10.724, "beta": 91.92}, "sites": [["Rb", "2a", 0, 0, 0], ["Na", "2d", 0, 0.5, 0.5], ["Na", "4i", 0.1439, 0, 0.7189], ["Na", "4i", 0.2361, 0, 0.4063], ["Na", "4i", 0.2743, 0, 0.1055], ["Co", "4i", 0.4136, 0, 0.7605], ["O", "4i", 0.3156, 0, 0.8968], ["O", "4i", 0.3236, 0, 0.6045], ["O", "4i", 0.4163, 0, 0.2734]], "relaxed_in": "r²SCAN+U (U = 2.3 eV on Co)", "starting_structure": "a measured one from the Crystallography Open Database", "slab": {"atoms": 160, "thickness_A": 20.2, "surface_cell": {"a": 11.56, "b": 12.02, "gamma": 116.9}}}, "values": {"surface_energy_J_per_m2": 0.43, "ionisation_energy_eV": 2.44, "electron_affinity_eV": 0.67, "ionisation_energy_hse06_eV": 2.94, "electron_affinity_hse06_eV": 0.31, "gap_at_face_eV": 1.47, "empty_surface_states_below_conduction_bottom_eV": 0.3, "tensile_surface_stress_averaged_over_directions_N_per_m": 0.2, "outer_atoms_move_out_from_slab_middle_A": {"Rb": -0.45}, "moment_within_spheres_of_topmost_atoms_μB": {"Co": 2.37}, "their_moment_within_spheres_in_the_crystal_μB": {"Co": 2.37}}, "ground_state": {"method": "r²SCAN+U", "program": "dft", "energy_above_hull_meV_per_atom": 0, "magnetic_order": "antiferromagnetic"}, "notes_on_the_results": {"notes": ["Those differ slightly, which adds to the error of any difference between the runs, and can by itself fail a check.", "The lowest of the face's empty states lies only 0.95 eV under the vacuum level, and so may reach well outside the face.", "In HSE06 the crystal and the slab may have their open shells in different states, so its band edges are less sure.", "The cut breaks 9.7 Na–O (2.27 to 2.38 Å) and 3.2 Rb–O (3.12 Å) bonds per nm², besides 6.5 Rb–Na (3.11 to 3.47 Å) and 3.2 Rb–Co (3.47 Å) contacts, for the two new faces together.", "In the slab's middle, the orbitals that have a U started from the crystal's own filling. Near its faces they went on from a thinner slab's, which had started from that too. The free atoms were slightly shaken. Some or all of the outer Co ions ended in another filling than the crystal's. The outer ions' other fillings weren't searched, and one may lie lower.", "Another cut of this face, which the learned potential puts about as low or lower, wasn't calculated to the end or failed a check."]}, "run_times": {"this_property": ["The learned potential PET-OMat, first guess at the structure, which DFT may not use (32 atoms): 13 s on 4 vCPUs (Intel Xeon).", "The learned potential PET-OMat, screening and relaxations of candidate slabs, 5 runs: from 12 s (at most 96 atoms) to 8.0 min (at most 200 atoms, 5 faces) on 16 vCPUs, summing to 19 min.", "r²SCAN+U single point, with its SCF unconverged (160 atoms, 4 k-points, spin-polarised, cell with vacuum): 52 min on 32 vCPUs (Intel Xeon).", "r²SCAN+U single point (160 atoms, 4 k-points, spin-polarised, cell with vacuum): 6.7 h on 32 vCPUs (AMD EPYC).", "r²SCAN+U single point, 10 runs (spin-polarised): from 19 s (32 atoms, 6 k-points, cell with vacuum) to 4.0 min (160 atoms, 4 k-points, cell with vacuum) on 16 vCPUs (AMD EPYC), summing to 12 min.", "r²SCAN+U single point, out of memory (160 atoms, 25 k-points, spin-polarised, cell with vacuum): 83 s on 32 vCPUs (Intel Xeon).", "r²SCAN+U relaxation in a fixed cell, 7 runs (spin-polarised): from 50 s (32 atoms, 24 k-points, 5 steps) to 11 min (160 atoms, 4 k-points, cell with vacuum, 6 steps) on 16 vCPUs, summing to 24 min.", "r²SCAN+U relaxation in a fixed cell (160 atoms, 4 k-points, spin-polarised, cell with vacuum, 30 steps): 30 min on 32 vCPUs (AMD EPYC).", "r²SCAN+U single point with band energies, 3 runs (spin-polarised): from 19 s (32 atoms, 24 k-points, bands at 1 k-point) to 9.7 min (160 atoms, 4 k-points, bands at 14 k-points, cell with vacuum) on 16 vCPUs (AMD EPYC), summing to 12 min.", "HSE06 single point (32 atoms, 24 k-points, spin-polarised): 57 s on 32 vCPUs (AMD EPYC).", "HSE06 single point (96 atoms, 2 k-points, spin-polarised, cell with vacuum): 2.1 h on 32 vCPUs (Intel Xeon).", "HSE06 single point (32 atoms, 6 k-points, spin-polarised, cell with vacuum): 23 min on 16 vCPUs (AMD EPYC).", "Together these used 352 vCPU-hours.", "These runs were for 4 cuts of its faces together."]}}